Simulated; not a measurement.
{"formula": "Cs2CaSn2S4", "space_group": "C2/m", "property": "effective masses", "method": {"name": "r²SCAN+rVV10 without spin–orbit coupling or phonons, as the bare bands' conductivity masses, averaged over each edge's carriers at 300 K", "program": "The DFT code and BoltzTraP2 26.3.1", "known_error": "In our tests against HSE06 with spin–orbit coupling, r²SCAN's mean masses were 8% off for the electrons of 12 semiconductors and 13% off for the holes of nine, which were mostly too light."}, "notes": ["A carrier's mass is the harmonic mean over directions.", "The distance to the next band is the least at one k-point, among the states within 0.1 eV of the edge.", "Coordinates of k are in the reciprocal axes of the conventional cell.", "The remaining notes are on the crystal's structure and ground state.", "The gap in r²SCAN+rVV10 is typically 20 to 30% too narrow, by our tests."], "values": {"electron_mass_mₑ": 0.52, "electron_masses_by_direction_mₑ": {"along b": 0.3, "at 21° from the normal to the ab plane": 0.59, "at 2° from [10−1]": 1.3}, "electron_density_of_states_mass_mₑ": 0.61, "effective_density_of_conduction_states_at_300_K_per_cm3": 1.2e+19, "conduction_bottom_at": "zone-boundary point k = (1, 0, −0.5)", "distance_to_the_next_conduction_band_eV": 0.33, "hole_mass_mₑ": 0.96, "hole_masses_by_direction_mₑ": {"at 25° from [101]": 0.45, "along b": 1.6, "at 19° from [10−1]": 3.6}, "hole_density_of_states_mass_mₑ": 1.4, "effective_density_of_valence_states_at_300_K_per_cm3": 4.4e+19, "valence_top_at": "Γ", "distance_to_the_next_valence_band_eV": 1.12}, "structure": {"cell": {"a": 18.223, "b": 3.964, "c": 8.429, "beta": 115.15}, "sites": [["Cs", "4i", 0.1231, 0, 0.6823], ["Ca", "2a", 0, 0, 0], ["Sn", "4i", 0.3286, 0, 0.6727], ["S", "4i", 0.1725, 0, 0.1265], ["S", "4i", 0.4771, 0, 0.7432]], "relaxed_in": "r²SCAN+rVV10", "starting_structure": "a calculated one from the Alexandria database"}, "ground_state": {"method": "r²SCAN+rVV10", "program": "dft", "energy_above_hull_meV_per_atom": 26, "magnetic_order": "none"}, "run_times": {"this_property": ["r²SCAN+rVV10 single point with band energies, 6 runs (9 atoms, 36 k-points): from 4 s (bands at 60 k-points) to 11 s (bands at 233 k-points) on 16 vCPUs, summing to 46 s.", "BoltzTraP2, band interpolation and Boltzmann transport (9 atoms, 3 bands, 778 irreducible k-points): 22 s on 4 vCPUs (AMD EPYC).", "Together these used 14 vCPU-minutes."]}}